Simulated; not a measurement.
{"property": "how strain changes a hop's barrier", "host": "silicon", "formula": "Si", "defect": "an interstitial Co", "symbol": "Co_i", "method": "Plane-wave PAW DFT, in a supercell of 256 sites with one k-point away from Γ, Gaussian smearing of 0.01 eV and no symmetry, at 0 K and without vibrations, dispersion or spin–orbit coupling. The starts are the lowest form and the highest saddle of the lowest path for long-range travel that a search with elastic bands had found in r²SCAN, without strain and with an older build. r²SCAN relaxed the atoms to 0.005 eV/Å without strain, and to 0.01 at each strain of the series. The saddle, to twice those forces, came from a minimum-mode search that tested its curvature and order once but not its ends, and was mostly followed by relaxations across that mode and our own Newton steps along it. HSE06, PBEsol and DD-r²SCAN each moved the atoms again, without strain. Each method has its own lattice and elastic constants, and its cutoff's middle is 570 eV in r²SCAN, 390 eV in HSE06, 390 eV in PBEsol and 570 eV in DD-r²SCAN. DD-r²SCAN is a dielectric-dependent global hybrid on r²SCAN, whose 8.5% of exact exchange is the inverse of r²SCAN's optical permittivity. Each relaxed cell was searched for lower electronic states, with an open shell's net spin held. A strained one starts from the unstrained structure and magnetic order, so another form may come lower under strain. Dipoles come from the stress less the perfect supercell's, averaged over the defect's own symmetry.", "known_error": "This kind missed its check against measurements. The main methods missed five measured migration volumes, all small, by 93% of their mean size on average. Only one was in a host with a gap, germanium, where r²SCAN has the right sign but over twice the size. No saddle's anisotropy was checked. A migration volume can depend on the supercell's size, mostly in oxides and Ge. In r²SCAN a larger supercell changed 13 of 77 migration volumes by over 10% and 0.5 Å³, with a median of 19% among those. Ten of them were among the 32 in oxides, and two among the five in Ge.", "definitions": "Strain and stress are positive in tension. The conventional cell's a lies along x and its b in the plane of x and y, and tensors are listed as xx, yy, zz, yz, xz and xy. The elastic dipole is minus the formation energy's slope in the strain, with the atoms' chemical potentials fixed. The relaxation volume is that energy's slope in the pressure, where 1 Å³ is 6.24 meV/GPa. It's the crystal's change of volume at a fixed number of sites. An atom's listed neighbours are only its nearest, and may leave out bonds that are over about a tenth longer. The barrier is the saddle's energy over the lowest form's, which needn't lie beside it, and leaves out the defect's formation. The migration dipole is the saddle's less the mean over the lowest form's orientations, and a positive migration volume means that pressure raises the barrier. Under biaxial strain the crystal is a film on the named plane with a free face, and under uniaxial stress a bar along the named direction with free sides, both by linear elasticity. Slopes are for the printed orientation under each equivalent plane or direction. The series takes at each sign the one that lowers the energy most, as if the defect could turn, and does so for the form and the saddle separately, so it gives the easiest copy of this hop, which needn't be enough for long-range travel. The barrier's slopes hold only while a strain splits the lowest form's orientations by less than kT.", "notes": ["Another form lay within 0.15 eV of the lowest, and could fall below it under strain.", "This charge needn't be the stable one at a given Fermi level.", "At a biaxial strain of -2% in r²SCAN, the lowest form may have changed its form, as its energy is 17 meV lower than the stresses account for.", "At some strains the program doubted the state or energy of the lowest form (changed_orbitals).", "PBEsol has no value for the saddle, since its spin was shared out differently."], "host_crystal": {"space_group": "Fd-3m", "a_b_c_Å": {"r²SCAN": [5.444, 5.444, 5.444], "HSE06": [5.439, 5.439, 5.439], "PBEsol": [5.432, 5.432, 5.432], "DD-r²SCAN": [5.438, 5.438, 5.438]}, "volume_per_atom_Å3": {"r²SCAN": 20.17, "HSE06": 20.11, "PBEsol": 20.04, "DD-r²SCAN": 20.1}, "bulk_modulus_GPa": {"r²SCAN": 97, "HSE06": 98, "PBEsol": 94, "DD-r²SCAN": 99}, "elastic_constants_in_r²SCAN_GPa": {"C11": 168, "C12": 61, "C44": 81}, "band_gap_eV": {"r²SCAN": 0.77, "HSE06": 1.14, "PBEsol": 0.47, "DD-r²SCAN": 1.13}, "gap_under_pressure_meV_per_GPa": {"r²SCAN": -17.7, "HSE06": -17.8, "PBEsol": -18.8, "DD-r²SCAN": -17.0}}, "lowest_form": {"charge": 0, "net_spin_μB": 1, "structure_in_r²SCAN": {"point_group_within_0.04_Å": "-43m", "in_words": "One Co lies between the sites, with 4 Si at 2.39 to 2.40 Å and 6 Si at 2.71 to 2.72 Å. The largest moments, in μB, are 1.03 on Co.", "nearest_atoms_Å": ["Co 0.00 0.00 0.00", "Si -1.38 1.38 -1.39", "Si -1.38 -1.38 1.38", "Si 1.39 1.38 1.38", "Si 1.39 -1.38 -1.38", "Si -2.71 0.00 0.00", "Si 0.00 -2.71 0.00", "Si 2.71 0.00 0.00", "Si 0.00 2.71 0.00", "Si 0.00 0.00 -2.72", "Si 0.00 0.00 2.72"]}, "Bader_charges_and_volumes_in_r²SCAN": "Co +0.09 e and 12.7 Å³", "elastic_dipole_eV": {"PBEsol": [-0.9, -0.9, -2.0, 0.0, 0.0, 0.0]}, "relaxation_volume_Å3": {"PBEsol": -2.2}}, "saddle": {"charge": 0, "net_spin_μB": 1, "structure_in_r²SCAN": {"point_group_within_0.04_Å": "m", "in_words": "One Co lies between the sites, with 6 Si at 2.25 to 2.50 Å. The largest moments, in μB, are 1.05 on Co.", "nearest_atoms_Å": ["Co 0.00 0.00 0.00", "Si 0.95 1.80 -0.95", "Si -1.88 -1.03 -0.92", "Si 0.92 -1.03 1.88", "Si -0.45 0.36 -2.29", "Si 2.29 0.36 0.45", "Si -0.48 -2.40 0.48"]}, "elastic_dipole_eV": {"r²SCAN": [3.0, 1.6, 3.0, -0.6], "HSE06": [3.1, 2.0, 3.1, -0.6, -0.6, 0.6], "DD-r²SCAN": [3.1, 1.8, 3.1, -0.7]}, "relaxation_volume_Å3": {"r²SCAN": 4.2, "HSE06": 4.5, "DD-r²SCAN": 4.2}}, "hop": {"largest_moves_between_its_ends": "Co by (-0.6, 0.7, 0.7) Å", "barrier_eV": {"r²SCAN": 0.24, "HSE06": 0.17, "DD-r²SCAN": 0.19}, "migration_dipole_eV": {"r²SCAN": [3.5, 2.0, 3.5, -0.5, -0.6, 0.5], "HSE06": [2.9, 1.8, 2.9, -0.6, -0.6, 0.6], "DD-r²SCAN": [3.3, 2.0, 3.3, -0.5, -0.7, 0.5]}, "migration_volume_Å3": {"r²SCAN": 5.0, "HSE06": 4.2, "DD-r²SCAN": 4.6}, "slopes_of_the_barrier": {"meV_per_%_of_biaxial_strain": {"(0 0 1), (1 0 0)": {"r²SCAN": -30, "HSE06": -26, "DD-r²SCAN": -29}, "(0 1 0)": {"r²SCAN": -55, "HSE06": -44, "DD-r²SCAN": -51}}, "meV_per_%_of_strain_under_uniaxial_stress": {"[1 1 0], [1 0 1], [0 1 -1]": {"r²SCAN": -19, "HSE06": -17, "DD-r²SCAN": -18}, "[1 -1 0], [0 1 1]": {"r²SCAN": -9, "HSE06": -6, "DD-r²SCAN": -8}, "[1 0 -1]": {"r²SCAN": -32, "HSE06": -27, "DD-r²SCAN": -31}}}, "classical_rates_with_an_assumed_prefactor_of_1e13_per_s": {"at_400_°C": "A method's barrier is under 3 kT, so such a rate doesn't apply.", "at_1000_°C": "A method's barrier is under 3 kT, so such a rate doesn't apply."}}, "agreement_of_the_methods": "Each of the defect's volumes and slopes has 3 to 4 methods. Of the 8 that aren't close to zero, they differ on the sign of 1 (the volume of the lowest form), and their range is a median 16% of the largest size.", "series_in_r²SCAN": {"hydrostatic_pressure": {"volume_change_%": [-1.5, 0.0, 1.5], "pressure_GPa": [1.5, 0.0, -1.4], "lowest_form": {"change_in_formation_energy_meV": [-6, 0, 7], "mean_distance_from_Co_to_its_4_nearest_Si_Å": [2.389, 2.396, 2.403]}, "saddle": {"change_in_formation_energy_meV": [40, 0, -37], "mean_distance_from_Co_to_its_6_nearest_Si_Å": [2.346, 2.356, 2.366]}, "barrier_eV": [0.286, 0.239, 0.195]}, "biaxial_strain_on_(0 0 1)_unless_another_is_named": {"strain_%": [-2.0, -1.0, 0.0, 1.0, 2.0], "stress_GPa": [-3.91, -1.9, 0.0, 1.78, 3.46], "volume_change_per_unit_strain": 1.27, "lowest_form": {"change_in_formation_energy_meV": [-34, -2, 0, -2, -8], "mean_distance_from_Co_to_its_4_nearest_Si_Å": [2.381, 2.392, 2.396, 2.4, 2.404]}, "saddle": {"plane": ["(0 0 1)", "(0 0 1)", null, "(0 1 0)", "(0 1 0)"], "change_in_formation_energy_meV": [42, 22, 0, -50, -102], "mean_distance_from_Co_to_its_6_nearest_Si_Å": [2.339, 2.347, 2.356, 2.363, 2.37]}, "barrier_eV": [0.316, 0.239, 0.191, 0.146]}, "uniaxial_stress_along_[1 1 0]_unless_another_is_named": {"strain_%": [-1.0, 0.0, 1.0], "stress_GPa": [-1.76, 0.0, 1.69], "volume_change_per_unit_strain": 0.59, "lowest_form": {"change_in_formation_energy_meV": [-1, 0, -1], "mean_distance_from_Co_to_its_4_nearest_Si_Å": [2.394, 2.396, 2.398]}, "saddle": {"direction": ["[1 -1 0]", null, "[1 0 -1]"], "change_in_formation_energy_meV": [4, 0, -32], "mean_distance_from_Co_to_its_6_nearest_Si_Å": [2.354, 2.356, 2.356]}, "barrier_eV": [0.239, 0.209]}}, "run_times": ["r²SCAN relaxation and search for lower states of the perfect supercell, in the DFT code (256 atoms): 229 s on 16 vCPUs (AMD EPYC).", "r²SCAN relaxation and search for lower states, in the DFT code, 2 runs (257 atoms): 844 to 1,095 s each on 16 vCPUs (AMD EPYC, Intel Xeon).", "r²SCAN relaxations and searches for lower states under strain of the perfect supercell, in the DFT code, 6 runs (256 atoms): 250 to 488 s each on 16 vCPUs (AMD EPYC).", "r²SCAN relaxations and searches for lower states under strain, in the DFT code (257 atoms): 8,911 s on 16 vCPUs (AMD EPYC).", "r²SCAN saddle search and search for lower states, in the DFT code (257 atoms): 11,056 s on 16 vCPUs (AMD EPYC).", "r²SCAN saddle searches and searches for lower states under strain, in the DFT code (257 atoms): 8,428 s on 16 vCPUs (AMD EPYC).", "HSE06 relaxation and search for lower states of the perfect supercell, in the DFT code (256 atoms): 30 s on one H200.", "HSE06 relaxation and search for lower states, in the DFT code (257 atoms): 89 s on one H200.", "HSE06 saddle search and search for lower states, in the DFT code (257 atoms): 135 s on one H200.", "PBEsol relaxation and search for lower states of the perfect supercell, in the DFT code (256 atoms): 60 s on 16 vCPUs (AMD EPYC).", "PBEsol relaxation and search for lower states, in the DFT code (257 atoms): 382 s on 16 vCPUs (AMD EPYC).", "PBEsol saddle search and search for lower states, in the DFT code (257 atoms): 2,074 s on 16 vCPUs (AMD EPYC).", "DD-r²SCAN relaxation and search for lower states of the perfect supercell, in the DFT code (256 atoms): 62 s on one H200.", "DD-r²SCAN relaxation and search for lower states, in the DFT code (257 atoms): 127 s on one H200.", "DD-r²SCAN saddle search and search for lower states, in the DFT code (257 atoms): 199 s on one H200."]}